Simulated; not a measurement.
{"formula": "CuMgInTe3", "space_group": "Cm", "property": "piezoelectric response", "method": {"name": "r²SCAN+rVV10, from the Berry phases and stresses of strained cells, the Born charges and the vibrations at Γ, at 0 K, with the response to a field in r²SCAN", "program": "dft", "known_error": "In our tests of r²SCAN on three crystals like wurtzite, d₃₃ was 2 to 20% from the measured one, and a soft crystal's coefficients, or those whose electrons' and atoms' parts largely cancel, can be much further off."}, "notes": ["The coefficients are the independent ones of one domain, in Voigt's notation, with x along a and y in the plane of a and b. e is for a held strain, and d for a free crystal.", "The values leave out spin–orbit coupling.", "The remaining notes are on the crystal's structure and ground state.", "r²SCAN+rVV10 puts Cu's and Ag's filled d levels too high, so such a compound's gap is typically 0.6 to 1.1 eV too narrow, and can close.", "With spin–orbit coupling a gap in r²SCAN+rVV10 is usually too narrow, so it needn't be nearer the real one than the gap without."], "caution": "Some of these results are doubtful; see the notes after them.", "values": {"largest_longitudinal_e_C_per_m2": 0.09, "largest_longitudinal_d_pC_per_N": 1.9, "largest_shear_d_pC_per_N": 3.9, "size_of_hydrostatic_d_pC_per_N": 0.2, "largest_longitudinal_g_mV_m_per_N": 20.2, "largest_thickness_coupling_k2_percent": 0.1, "largest_shear_thickness_coupling_k2_percent": 0.2, "largest_clamped_film_e31f_C_per_m2": 0.09, "largest_harvesting_figure_GPa": 0.1, "e_C_per_m2": {"e11": 0.04, "e12": -0.06, "e13": -0.01, "e15": 0.0, "e24": 0.06, "e26": -0.05, "e31": 0.02, "e32": 0.03, "e33": -0.06, "e35": -0.04}, "d_pC_per_N": {"d11": 0.9, "d12": -1.1, "d13": -0.1, "d15": -0.1, "d24": 2.2, "d26": -3.2, "d31": 0.6, "d32": 0.8, "d33": -1.4, "d35": -1.2}, "elastic_constants_GPa": {"C11": 78.3, "C12": 27.3, "C13": 34.0, "C22": 75.9, "C23": 36.3, "C33": 69.2, "C44": 21.6, "C55": 19.1, "C66": 12.2, "C15": -2.4, "C25": -5.5, "C35": 7.9, "C46": -4.5}}, "structure": {"cell": {"a": 14.748, "b": 4.443, "c": 6.277, "beta": 115.18}, "sites": [["Cu", "2a", 0, 0, 0], ["Mg", "2a", 0.3384, 0, 0.3245], ["In", "2a", 0.6631, 0, 0.6373], ["Te", "2a", 0.1572, 0, 0.9131], ["Te", "2a", 0.4985, 0, 0.2042], ["Te", "2a", 0.8448, 0, 0.5957]], "relaxed_in": "r²SCAN+rVV10", "starting_structure": "a calculated one, made by putting other elements into a structure from the Materials Project or the Crystallography Open Database and relaxing it with the learned potential PET-OMat"}, "ground_state": {"method": "r²SCAN+rVV10", "program": "dft", "energy_above_hull_meV_per_atom": 27, "magnetic_order": "none"}, "notes_on_the_results": {"notes": ["The longitudinal e is largest in size along (x, y, z) = (−0.41, 0.81, 0.42), at +0.09 C/m². Of that, −0.54 comes from the electrons with the atoms held, and +0.63 from the atoms' shifts.", "A plate's most nearly longitudinal thickness vibration has a coupling k² of up to 0.1%, with the plate's normal along (x, y, z) = (−0.45, 0.81, 0.39). Along it, the static permittivity with the cell held is 10.9, and the stiffness against stretching is 76 GPa. A shear thickness vibration's k² is up to 0.2%, with the normal along b. Its motion is along (x, y, z) = (−0.38, 0.00, 0.93), with an e of 0.08 C/m² in size and a stiffness at zero field of 23.4 GPa. The static permittivity along that normal is 11.0.", "In a film that its substrate holds in the plane, the transverse coefficient e₃₁,f, which is the charge on its faces for a stretch in the plane, is up to 0.09 C/m² in size, with the film's normal along (x, y, z) = (−0.33, 0.81, 0.48). With that normal, e₃₁,f is −0.09 C/m² for a stretch along (x, y, z) = (−0.37, −0.58, 0.73), against −0.06 for one across that. Of the −0.09, +0.52 comes from the electrons with the atoms held, and −0.61 from the atoms' shifts. The harvesting figure e₃₁,f²/ε is up to 0.1 GPa, with the normal along (x, y, z) = (−0.33, 0.81, 0.48), where the film's relative permittivity is 10.9.", "In size, the largest longitudinal d is 1.9 pC/N, along (x, y, z) = (−0.45, 0.82, 0.35). The largest voltage coefficient g of a plate with electrodes on its faces, which is d over the free crystal's permittivity, both along its normal, is 20.2 mV m/N, along (x, y, z) = (−0.45, 0.82, 0.35). The largest shear coefficient of any cut is 3.9 pC/N in size, with the field along b, and the shear in a plane that contains the field. The hydrostatic coefficient, which is the polarisation that an equal pressure on all sides gives, is 0.2 pC/N in size.", "No total e here reaches 0.1 C/m², and two programs' values can differ by 0.02 C/m², so e and the figures that follow from it are rough."]}, "run_times": {"this_property": ["r²SCAN+rVV10 finite-difference Γ-point phonons with their ground state (6 atoms, 135 k-points): 85 s on 16 vCPUs (AMD EPYC).", "r²SCAN DFPT permittivity and Born charges with their ground state (6 atoms, 135 k-points, further k-points of its own for the field's response): 55 s on 16 vCPUs (AMD EPYC).", "r²SCAN+rVV10 single point with Berry-phase polarisation, 9 runs (6 atoms, 800 k-points): 53 s to 1.7 min each on 16 vCPUs, summing to 11 min.", "Together these used 3.7 vCPU-hours."]}}